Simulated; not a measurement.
{"formula": "Li4MnSbO6", "space_group": "C2", "property": "Mössbauer parameters", "of": {"nucleus": "121Sb"}, "method": {"name": "r²SCAN", "program": "dft", "known_error": "In our tests its isomer shifts missed 16 measured ones by 0.5 mm/s on average, and its quadrupole couplings missed 83 measured ones of various elements, three of them Sb's, by 10% in the median."}, "notes": ["The parameters are for atoms at rest. Velocities are for the γ ray of 37.13 keV. They are calculated without the U, on the structure and in the magnetic order that r²SCAN+U gave. The coupling is eQVzz, for the ground level's tabulated quadrupole moment Q of −543 mb (Stone, IAEA, INDC(NDS)-0833, 2021).", "The hyperfine field rests on the calculated magnetic order, leaves out its orbital and dipolar parts, and isn't given as a value. At Sb in Pd₂MnSb it was 15% too large (Phys. Rev. C 13, OSTI 7362589).", "The isomer shift is against InSb, from the density at the nucleus by a straight line that is fitted to the measured shifts of 16 sites. In our tests that line put InSb itself at +0.47 mm/s, and not at zero. How well it ranks similar crystals hasn't been tested.", "Spin–orbit coupling is left out, which can move the gradients at and beside Sb. In our tests it moved some heavy elements' by next to nothing, and Bi's in Bi₂Se₃ by over half.", "The gradients are those of the magnetic state, whose order, uneven filling of the orbitals or slight distortion can give a site a gradient or an asymmetry that the structure's symmetry forbids.", "The remaining notes are on the crystal's structure and ground state.", "In our tests on oxides, the gap in r²SCAN with a U missed measured ones by 0.5 eV on average, and was about as often too wide as too narrow.", "r²SCAN+U can choose the wrong magnetic order, or give one to a crystal that really has none."], "caution": "The crystal's structure or ground state is in some doubt; see the notes after the results.", "values": {"sites": {"Sb": {"isomer_shift_mm_per_s": 7.76, "quadrupole_coupling_mm_per_s": 2.58, "Vzz_1e21_V_per_m2": -5.89, "asymmetry": 0.1, "Vzz_axis": "towards a neighbouring O", "contact_hyperfine_field_T": null}}}, "structure": {"cell": {"a": 5.094, "b": 9.048, "c": 5.096, "beta": 108.11}, "sites": [["Li", "2a", 0, 0, 0], ["Li", "2a", 0, 0.3141, 0], ["Li", "2a", 0, 0.6567, 0], ["Li", "2b", 0, 0.1589, 0.5], ["Mn", "2b", 0, 0.8276, 0.5], ["Sb", "2b", 0, 0.4952, 0.5], ["O", "4c", 0.2295, 0.6516, 0.7359], ["O", "4c", 0.237, 0.4841, 0.2608], ["O", "4c", 0.2446, 0.8362, 0.2804]], "relaxed_in": "r²SCAN+U (U = 1.7 eV on Mn)", "starting_structure": "a calculated one from the Open Quantum Materials Database"}, "ground_state": {"method": "r²SCAN+U", "program": "dft", "energy_above_hull_meV_per_atom": 8, "magnetic_order": "antiferromagnetic"}, "notes_on_the_results": {"notes": ["At Sb the calculation gives a contact hyperfine field of size 5.1 T.", "By Löwdin's projections, Sb's valence shell holds 1.00 s and 1.87 p electrons, of which the p orbital along the axis of Vzz holds 0.62 electrons, and the two across it 0.62 each on average. These counts move charge from anions to cations, so they compare only between sites with like neighbours, and to about 0.03 electron. In our tests an imbalance of under 0.2 electron followed the gradient poorly. In a few test crystals an s electron was worth about −19 mm/s of shift, and a p electron +1.", "The remaining notes are on the crystal's structure and ground state.", "The electrons with a U may settle in several states, and this is the lowest that a search found in this cell."]}, "run_times": {"this_property": ["r²SCAN single point, 3 runs (24 atoms, spin-polarised): from 22 s (48 k-points) to 78 s (196 k-points) on 16 vCPUs (AMD EPYC), summing to 2.9 min.", "r²SCAN single point with electric field gradients (24 atoms, 196 k-points, spin-polarised): 54 s on 16 vCPUs (AMD EPYC).", "Together these used 61 vCPU-minutes."]}}